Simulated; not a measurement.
{"formula": "Ca6AgSi2", "space_group": "Immm", "property": "plasma frequency and Fermi velocity", "method": {"name": "r²SCAN", "program": "The DFT code and BoltzTraP2 26.3.1", "known_error": "In our tests on 28 metals, its plasma frequencies missed the measured ones by 13% in the median and were mostly too high, most of all in the magnets Fe and FeSn, at 1.7 and 2.6 times the measured."}, "notes": ["BoltzTraP2 interpolated the bands from 200 irreducible k-points. The sums over the Fermi surface are at 300 K, without spin–orbit coupling. The plasma frequency is Drude's, unscreened. All electrons are taken to have one mean free path λ, which isn't calculated. Correlations that make electrons heavier are left out.", "These are the figures of the magnetic order that is given, and can change much with that order.", "The remaining notes are on the crystal's structure and ground state.", "r²SCAN can give a metal moments that are too large, or that the real one lacks, and can choose the wrong order."], "caution": "The crystal's structure or ground state is in some doubt; see the notes after the results.", "values": {"plasma_frequency_eV": 1.69, "rms_fermi_velocity_1e5_m_per_s": 2.85, "resistivity_times_mean_free_path_1e-16_ohm_m2": 54.4, "lowest_plasma_frequency_eV": 1.05, "highest_plasma_frequency_eV": 2.22, "resistivity_times_mean_free_path_along_best_axis_1e-16_ohm_m2": 35.6, "resistivity_times_mean_free_path_along_worst_axis_1e-16_ohm_m2": 114, "spin_polarisation_of_current_percent": 10}, "structure": {"cell": {"a": 9.804, "b": 10.022, "c": 10.757}, "sites": [["Ca", "8l", 0, 0.3078, 0.3246], ["Ca", "8m", 0.1999, 0, 0.2429], ["Ca", "8n", 0.1813, 0.2772, 0], ["Ag", "2a", 0, 0, 0], ["Ag", "2c", 0.5, 0.5, 0], ["Si", "4e", 0.3648, 0, 0], ["Si", "4j", 0.5, 0, 0.3881]], "relaxed_in": "r²SCAN", "starting_structure": "a calculated one from the Alexandria database"}, "ground_state": {"method": "r²SCAN", "program": "dft", "energy_above_hull_meV_per_atom": 91, "magnetic_order": "ferromagnetic", "kind_of_order_is_decided_in_this_method": false}, "notes_on_the_results": {"notes": ["The plasma frequency is 2.22 eV along c, 1.57 along b and 1.05 along a, with a root mean square of 1.69.", "The resistivity times λ is 35.6 × 10⁻¹⁶ Ω m² along c, 54.9 along b and 114 along a, with a harmonic mean of 54.4.", "The mean plasma frequency is 1.25 eV for the majority spin and 1.13 eV for the minority spin, which add in squares. In these sums the two spins have 0.30 and 0.10 states per eV and atom, with root-mean-square velocities of 2.44 and 3.84 × 10⁵ m/s. With one relaxation time, the current's spin polarisation is 10%, in favour of the majority spin.", "The remaining notes are on the crystal's structure and ground state.", "The magnetic order is undecided, since no order with opposed spins was tried."]}, "run_times": {"this_property": ["r²SCAN single point with band energies, 5 runs (18 atoms, 192 k-points, spin-polarised): from 47 s (bands at 38 k-points) to 3.1 min (bands at 320 k-points) on 16 vCPUs, summing to 8.7 min.", "BoltzTraP2, band interpolation and Boltzmann transport, 3 runs (18 atoms): from 3 s (14 bands, 38 irreducible k-points) to 4 s (15 bands, 200 irreducible k-points) on 4 vCPUs (AMD EPYC), summing to 11 s.", "Together these used 2.3 vCPU-hours."]}}